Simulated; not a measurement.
{"formula": "CsMg4P3", "space_group": "P4/mmm", "property": "band gap", "method": {"name": "HSE06, without phonons or spin–orbit coupling, but for the values that name the coupling", "program": "dft", "known_error": "In our tests on 150 semiconductors to which it gave 1 to 4 eV, HSE06 missed the measured gap by 0.3 eV on average, and was up to about 1 eV too narrow in ionic ones."}, "notes": ["HSE06's band edges were sought on its k-mesh, at points where the ground state's bands lie at or near their edges, and where its own levels pointed to a narrower gap. So a place that symmetry doesn't fix is usually taken from those bands, and is only rough.", "Coordinates of k are in the reciprocal axes of the conventional cell."], "values": {"band_gap_eV": 2.02, "gap_type": "indirect", "valence_top_at": "near k = (0.08, 0.08, 0)", "conduction_bottom_at": "M", "least_direct_gap_eV": 2.11, "least_direct_gap_at": "Γ", "band_gap_with_spin_orbit_eV": 2.02}, "structure": {"cell": {"a": 4.358, "c": 10.456}, "sites": [["Cs", "1a", 0, 0, 0], ["Mg", "4i", 0, 0.5, 0.3447], ["P", "1b", 0, 0, 0.5], ["P", "2h", 0.5, 0.5, 0.2249]], "relaxed_in": "r²SCAN+rVV10", "starting_structure": "a calculated one, made by putting other elements into a structure from the Materials Project or the Crystallography Open Database and relaxing it with the learned potential PET-OMat"}, "ground_state": {"method": "r²SCAN+rVV10", "program": "dft", "energy_above_hull_meV_per_atom": 0, "band_gap_eV": 1.69, "magnetic_order": "none"}, "notes_on_the_results": {"notes": ["Spin–orbit coupling doesn't change the gap in r²SCAN on this structure, and so is taken not to change HSE06's."]}, "run_times": {"this_property": ["HSE06 single point with band energies (8 atoms, 64 k-points, bands at 2 k-points): 17 s on 16 vCPUs (Intel Xeon).", "r²SCAN single point, 2 runs (8 atoms): 4 s (64 k-points) and 12 s (196 k-points) on 4 vCPUs (AMD EPYC).", "r²SCAN single point with band energies, 2 runs (8 atoms, 64 k-points): 4 s (bands at 15 k-points) and 15 s (bands at 41 k-points) on 4 vCPUs.", "r²SCAN+SOC single point with band energies (8 atoms, 64 k-points, with a search for the band edges over many further k-points): 8 s on 16 vCPUs (Intel Xeon).", "Together these used 9.0 vCPU-minutes.", "Of these, the runs added for a study of the band edges with spin–orbit coupling (methods run: r²SCAN, r²SCAN+SOC) used 4.5 vCPU-minutes.", "A calculation may also rest on runs that weren't added for it."]}}